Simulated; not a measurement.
{"formula": "RbHB2P2O9", "space_group": "P2_1/c", "property": "band gap under pressure", "method": {"name": "r²SCAN, from cells of slightly less and more volume with the shape and atoms relaxed, at 0 K", "program": "dft", "known_error": "In our tests of r²SCAN on nine mostly stiff crystals without moments, the gap's dE/d ln V was on average 1.0 eV from the measured one and its dE/dP 7 meV per GPa, though a soft crystal's error per GPa can be many times that."}, "notes": ["The remaining notes are on the crystal's structure and ground state.", "The gap in r²SCAN is typically 20 to 30% too narrow, by our tests."], "values": {"gap_slope_with_pressure_meV_per_GPa": 108, "gap_slope_with_log_volume_eV": -3.96, "least_direct_gap_slope_with_log_volume_eV": -4.0, "hydrostatic_bulk_modulus_GPa": 36.8}, "structure": {"cell": {"a": 6.767, "b": 12.22, "c": 8.82, "beta": 97.46}, "sites": [["Rb", "4e", 0.2329, 0.1184, 0.1871], ["H", "4e", 0.2764, 0.5235, 0.4129], ["B", "4e", 0.1146, 0.6353, 0.9669], ["B", "4e", 0.4335, 0.6355, 0.8601], ["P", "4e", 0.2081, 0.036, 0.6797], ["P", "4e", 0.3753, 0.7103, 0.5578], ["O", "4e", 0.0971, 0.1358, 0.6046], ["O", "4e", 0.1189, 0.5721, 0.1151], ["O", "4e", 0.1568, 0.7501, 0.5131], ["O", "4e", 0.1837, 0.0358, 0.8514], ["O", "4e", 0.2422, 0.5915, 0.8683], ["O", "4e", 0.4024, 0.5987, 0.4953], ["O", "4e", 0.4282, 0.0432, 0.6567], ["O", "4e", 0.4393, 0.7155, 0.7321], ["O", "4e", 0.4893, 0.2001, 0.5018]], "relaxed_in": "r²SCAN", "starting_structure": "a calculated one from the Materials Project"}, "ground_state": {"method": "r²SCAN", "program": "dft", "energy_above_hull_meV_per_atom": 0, "band_gap_eV": 6.63, "magnetic_order": "none"}, "notes_on_the_results": {"notes": ["With 2% less and more volume (steps of 0.02 in ln V), and the shape and atoms relaxed, the pressure changes by +0.79 and −0.68 GPa, which is a bulk modulus of 36.8 GPa. Each 1% of volume changes a by 0.29%, b by 0.35% and c by 0.37%, and the angles too.", "The r²SCAN gap changes by +80 meV when squeezed and by −78 meV when stretched, so dE/d ln V is −3.96 eV and dE/dP is 107.5 meV per GPa.", "The least direct gap changes by +81 meV when squeezed and by −79 meV when stretched, so its dE/d ln V is −4.00 eV and its dE/dP is 108.6 meV per GPa."]}, "run_times": {"this_property": ["r²SCAN relaxation in a fixed cell, 7 runs (60 atoms, 60 k-points): from 37 s (4 steps) to 67 s (8 steps) on 16 vCPUs (AMD EPYC), summing to 6.1 min.", "r²SCAN single point with band energies, 3 runs (60 atoms, 20 k-points, bands at 39 k-points): 22 to 48 s each on 16 vCPUs, summing to 1.7 min.", "Together these used 2.1 vCPU-hours."]}}